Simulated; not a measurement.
{"formula": "CaCu(AsO4)(OH)", "space_group": "P2_12_12_1", "property": "phonon spectrum", "method": {"name": "harmonic phonons by finite displacements in r²SCAN", "program": "The DFT code for the forces and phonopy 4.13 for the interpolation, with our own scripts for the force constants and sums", "known_error": "In our tests of r²SCAN on magnetic insulators, mostly with a U, the highest optical frequency at Γ, without any longitudinal shift, was typically 1% from the measured one and at worst 35% (17 crystals), and the entropy, which lacks the spins' part, up to 22% too low (4)."}, "notes": ["The force constants are from frozen waves at 8 distinct wavevectors, on a superlattice that is at least 11 Å across.", "Its magnetic state has less symmetry than its space group, as has any distortion that comes with it, which can split modes, and where it makes two kinds of one named point, the softer is listed.", "The LO–TO splitting is from Born charges and ε∞ found by perturbation theory with PBEsol+U, on the crystal as relaxed in PBEsol+U, with a U of 7 eV on Cu, so the longitudinal modes and the highest frequency are less sure than the rest.", "The optical frequencies at Γ are without the shift of the longitudinal modes.", "The sums over the modes are given whether or not the crystal survives to each temperature, and leave out anharmonicity, thermal expansion and the spins' part.", "An instability between the calculated wavevectors could be missed, as could a weak one to a uniform strain.", "The Debye temperature is that of a Debye spectrum with the same mean frequency, and can lie far from the usual one, which rests on the sound waves.", "The dispersion's lines are in the reciprocal axes of the conventional cell, and run from Γ up to the wave that doubles the primitive cell. A point with * is interpolated, which is least sure for the lowest branches, and can make a real mode imaginary. At ζ = 0 the longitudinal modes have their shift for that direction. The moments make some equivalent directions unlike. Each line is only one of those, and its indices don't say which. Only the lowest and the highest modes are listed, and … stands for the rest.", "Wavevectors q are in the reciprocal axes of the conventional cell.", "The remaining notes are on the crystal's structure and ground state.", "r²SCAN can choose the wrong magnetic order, or give one to a crystal that really has none."], "caution": "The crystal's structure or ground state is in some doubt; see the notes after the results.", "values": {"has_imaginary_modes": false, "highest_frequency_cm-1": 3333, "optical_frequencies_at_gamma_cm-1": [87, 90, 94, 99, 105, 110, 117, 121, 123, 128, 129, 131, 137, 149, 152, 160, 162, 164, 171, 173, 174, 175, 176, 179, 182, 191, 196, 201, 202, 202, 204, 210, 212, 218, 219, 226, 227, 232, 233, 248, 265, 268, 273, 278, 282, 317, 319, 321, 332, 334, 340, 347, 353, 360, 364, 366, 374, 376, 380, 391, 414, 415, 419, 425, 428, 435, 449, 452, 453, 482, 486, 520, 523, 566, 567, 578, 580, 718, 727, 732, 747, 799, 802, 802, 804, 811, 814, 821, 823, 823, 834, 835, 851, 949, 959, 971, 976, 1072, 1073, 1087, 1090, 3273, 3276, 3291, 3295], "highest_longitudinal_frequency_at_gamma_cm-1": 3333, "frequencies_at_zone_boundary_cm-1": {"q = (0, 0, 1/2)": [52, 52, 52, 52, 87, 87, 106, 106, 113, 113, 126, 126, 129, 129, 139, 139, 150, 151, 157, 158, 164, 164, 166, 166, 176, 177, 183, 184, 194, 194, 199, 199, 212, 213, 217, 217, 220, 220, 228, 228, 239, 239, 253, 253, 269, 270, 285, 287, 317, 318, 328, 328, 340, 341, 349, 350, 364, 364, 373, 373, 380, 381, 410, 410, 418, 418, 436, 436, 448, 448, 450, 451, 485, 485, 521, 521, 566, 566, 580, 580, 728, 731, 736, 740, 799, 801, 803, 805, 816, 818, 823, 823, 830, 830, 857, 859, 956, 957, 976, 977, 1072, 1073, 1088, 1089, 3278, 3278, 3293, 3293], "q = (0, 1/2, 0)": [67, 67, 72, 72, 99, 99, 100, 100, 110, 110, 115, 115, 125, 125, 130, 130, 146, 146, 161, 161, 168, 168, 173, 173, 175, 175, 192, 192, 198, 198, 202, 202, 208, 208, 210, 210, 216, 216, 225, 225, 235, 235, 249, 249, 272, 272, 277, 277, 319, 319, 332, 332, 342, 342, 358, 358, 365, 365, 379, 379, 382, 382, 399, 399, 423, 423, 429, 429, 437, 437, 456, 456, 482, 482, 522, 522, 566, 566, 582, 582, 725, 725, 762, 762, 802, 802, 806, 806, 814, 814, 824, 824, 830, 830, 848, 848, 954, 954, 975, 975, 1071, 1071, 1090, 1090, 3282, 3282, 3312, 3312], "q = (0, 1/2, 1/2)": [78, 78, 82, 82, 85, 85, 93, 93, 113, 113, 120, 120, 126, 126, 131, 131, 155, 155, 163, 163, 167, 167, 171, 171, 173, 173, 189, 189, 191, 191, 201, 201, 202, 202, 218, 218, 221, 221, 226, 226, 227, 227, 253, 253, 270, 270, 274, 274, 321, 321, 325, 325, 348, 348, 352, 352, 372, 372, 374, 374, 392, 392, 396, 396, 413, 413, 429, 429, 441, 441, 457, 457, 484, 484, 522, 522, 566, 566, 582, 582, 739, 739, 743, 743, 803, 803, 804, 804, 821, 821, 823, 823, 826, 826, 850, 850, 958, 958, 972, 972, 1071, 1071, 1090, 1090, 3285, 3285, 3305, 3305], "q = (1/2, 0, 0)": [80, 80, 88, 88, 104, 104, 110, 110, 116, 116, 122, 123, 135, 136, 145, 145, 158, 158, 159, 161, 165, 165, 173, 174, 175, 177, 186, 186, 190, 191, 198, 199, 210, 212, 217, 219, 222, 224, 226, 226, 236, 237, 244, 244, 264, 266, 275, 275, 318, 319, 333, 333, 340, 341, 353, 354, 358, 359, 367, 367, 386, 386, 400, 401, 420, 420, 426, 426, 447, 448, 455, 455, 499, 503, 505, 509, 572, 575, 575, 578, 720, 724, 731, 734, 801, 803, 809, 809, 814, 815, 819, 821, 834, 836, 862, 863, 956, 958, 967, 969, 1081, 1082, 1090, 1091, 3277, 3278, 3286, 3286], "q = (1/2, 0, 1/2)": [85, 86, 92, 92, 93, 94, 106, 106, 119, 119, 120, 120, 141, 142, 143, 144, 150, 151, 162, 164, 170, 170, 176, 178, 180, 182, 190, 191, 191, 193, 202, 203, 204, 205, 212, 213, 214, 215, 227, 231, 233, 234, 248, 249, 262, 264, 275, 275, 322, 323, 323, 324, 342, 343, 352, 353, 359, 360, 369, 369, 393, 393, 398, 399, 419, 420, 424, 425, 450, 450, 451, 452, 501, 501, 506, 507, 573, 575, 576, 577, 720, 723, 732, 735, 804, 805, 807, 808, 812, 814, 815, 817, 834, 836, 864, 866, 956, 958, 968, 969, 1080, 1082, 1090, 1091, 3276, 3278, 3285, 3287], "q = (1/2, 1/2, 0)": [89, 89, 96, 96, 108, 108, 110, 110, 119, 119, 125, 125, 142, 142, 144, 144, 153, 153, 158, 158, 172, 172, 173, 173, 174, 174, 188, 188, 197, 197, 201, 201, 207, 207, 209, 209, 220, 220, 226, 226, 231, 231, 237, 237, 270, 270, 271, 271, 325, 325, 326, 326, 345, 345, 348, 348, 364, 364, 376, 376, 390, 390, 397, 397, 421, 421, 423, 423, 445, 445, 451, 451, 500, 500, 505, 505, 573, 573, 576, 576, 731, 731, 735, 735, 806, 806, 808, 808, 814, 814, 820, 820, 843, 843, 851, 851, 957, 957, 969, 969, 1081, 1081, 1090, 1090, 3282, 3282, 3291, 3291], "q = (1/2, 1/2, 1/2)": [98, 98, 99, 99, 111, 111, 111, 111, 120, 120, 121, 121, 139, 139, 140, 140, 155, 155, 156, 156, 168, 168, 169, 169, 185, 185, 186, 186, 200, 200, 202, 202, 207, 207, 210, 210, 222, 222, 222, 222, 228, 228, 230, 230, 268, 268, 269, 269, 326, 326, 327, 327, 346, 346, 347, 347, 374, 374, 374, 374, 392, 392, 392, 392, 420, 420, 421, 421, 448, 448, 449, 449, 500, 500, 505, 505, 573, 573, 575, 575, 732, 732, 735, 735, 805, 805, 807, 807, 815, 815, 817, 817, 848, 848, 849, 849, 957, 957, 969, 969, 1081, 1081, 1090, 1090, 3282, 3282, 3291, 3291]}, "dispersion_cm-1": {"(ζ, 0, 0)": {"ζ = 0": [0, 0, 0, 87, 90, 94, 99, 105, 110, 117, 121, 123, 128, 129, 131, 137, 149, "…", 1094, 3273, 3276, 3291, 3296], "ζ = 1/4*": [42, 48, 91, 93, 101, 102, 103, 106, 118, 120, 122, 123, 125, 136, 138, "…", 1093, 3275, 3277, 3288, 3292], "ζ = 1/2": [80, 80, 88, 89, 104, 104, 110, 110, 116, 117, 122, 123, 135, 135, 145, 145, "…", 1091, 3277, 3278, 3286, 3286]}, "(0, ζ, 0)": {"ζ = 0": [0, 0, 0, 87, 90, 94, 99, 105, 114, 117, 121, 123, 128, 129, 131, 137, 150, "…", 1090, 3273, 3289, 3295, 3333], "ζ = 1/4*": [35, 37, 66, 89, 95, 96, 97, 98, 107, 112, 112, 118, 125, 125, 136, 136, "…", 1091, 3277, 3287, 3300, 3326], "ζ = 1/2": [67, 67, 72, 72, 99, 99, 100, 100, 111, 111, 115, 115, 125, 125, 130, 130, 146, 146, 161, 161, 168, 168, 173, 173, 175, 175, 192, 192, 198, 198, "…", 975, 975, 1071, 1071, 1090, 1090, 3282, 3282, 3312, 3312]}, "(0, 0, ζ)": {"ζ = 0": [0, 0, 0, 89, 90, 95, 99, 105, 110, 117, 121, 123, 128, 131, 136, 137, 149, "…", 1090, 3276, 3281, 3291, 3296], "ζ = 1/4*": [27, 27, 46, 74, 76, 101, 104, 107, 111, 119, 121, 123, 130, 131, 135, "…", 1090, 3276, 3280, 3291, 3295], "ζ = 1/2": [52, 52, 52, 52, 87, 87, 106, 106, 113, 113, 126, 126, 129, 129, 139, 139, "…", 1088, 1089, 3278, 3278, 3293, 3293]}}, "density_of_states": {"bin_width_cm-1": 200, "percent_of_modes": [29, 29, 16, 4, 15, 4, 0, 0, 0, 0, 0, 0, 0, 0, 0, 0, 4]}, "mean_frequency_cm-1": 519, "mean_frequency_by_element_cm-1": {"Ca": 199, "Cu": 204, "H": 1692, "As": 325, "O": 450}, "debye_temperature_of_the_mean_frequency_K": 995, "widest_gap_cm-1": 2179, "branch_groups": [{"branches": 48, "range_cm-1": [0, 299], "kinetic_energy_percent": {"O": 40, "Ca": 23, "Cu": 22, "As": 15}}, {"branches": 24, "range_cm-1": [313, 473], "kinetic_energy_percent": {"O": 83, "As": 10}}, {"branches": 4, "range_cm-1": [482, 523], "kinetic_energy_percent": {"O": 93}}, {"branches": 4, "range_cm-1": [566, 585], "kinetic_energy_percent": {"O": 72, "Cu": 25}}, {"branches": 4, "range_cm-1": [718, 777], "kinetic_energy_percent": {"O": 86, "As": 14}}, {"branches": 12, "range_cm-1": [799, 866], "kinetic_energy_percent": {"O": 85, "As": 14}}, {"branches": 4, "range_cm-1": [949, 979], "kinetic_energy_percent": {"H": 92}}, {"branches": 4, "range_cm-1": [1071, 1094], "kinetic_energy_percent": {"H": 94}}, {"branches": 4, "range_cm-1": [3273, 3333], "kinetic_energy_percent": {"H": 94}}], "zero_point_energy_meV_per_atom": 96.5, "vibrational_free_energy_meV_per_atom": {"50 K": 96, "100 K": 95, "200 K": 86, "298 K": 71, "600 K": -8, "1000 K": -165}, "vibrational_entropy_J_per_K_mol_atoms": {"50 K": 1.0, "100 K": 4.4, "200 K": 11.8, "298 K": 18.0, "600 K": 31.7, "1000 K": 43.2}, "isochoric_heat_capacity_J_per_K_mol_atoms": {"50 K": 2.6, "100 K": 7.6, "200 K": 13.8, "298 K": 17.2, "600 K": 21.6, "1000 K": 23.2}, "isochoric_specific_heat_at_298_K_J_per_g_K": 0.597, "mean_on_site_force_constant_N_per_m": {"Ca": 106, "Cu": 231, "H": 240, "As": 763, "O": 276}, "rms_displacement_along_one_axis_at_298_K_Å": {"Ca": 0.087, "Cu": 0.084, "H": 0.14, "As": 0.07, "O": 0.093}, "rms_displacement_along_one_axis_at_0_K_Å": {"Ca": 0.049, "Cu": 0.042, "H": 0.123, "As": 0.035, "O": 0.059}, "rms_displacement_by_axis_at_298_K_Å": {"Ca": {"a": 0.09, "b": 0.088, "c": 0.083}, "Cu": {"a": 0.069, "b": 0.082, "c": 0.099}, "H": {"a": 0.147, "b": 0.115, "c": 0.155}, "As": {"a": 0.066, "b": 0.07, "c": 0.074}, "O": {"a": 0.087, "b": 0.094, "c": 0.099}}}, "structure": {"cell": {"a": 5.81, "b": 7.35, "c": 9.311}, "sites": [["Ca", "4a", 0.0212, 0.1335, 0.1772], ["Cu", "4a", 0.2509, 0.2542, 0.499], ["H", "4a", -0.0146, 0.4915, 0.0185], ["As", "4a", 0.0157, 0.6178, 0.6661], ["O", "4a", 0.0036, 0.11, 0.4322], ["O", "4a", 0.0038, 0.9371, 0.9533], ["O", "4a", 0.0881, 0.7907, 0.5554], ["O", "4a", 0.2363, 0.1387, 0.7464], ["O", "4a", 0.2437, 0.5995, 0.7776]], "relaxed_in": "r²SCAN", "starting_structure": "a measured one from the Crystallography Open Database"}, "ground_state": {"method": "r²SCAN", "program": "dft", "energy_above_hull_meV_per_atom": 0, "magnetic_order": "antiferromagnetic"}, "notes_on_the_results": {"notes": ["The zone's boundary is listed only where a wave doubles the cell. The softest mode there has 30% of its kinetic energy on O, 28% on As, 27% on Cu and 15% on Ca, and moves the atoms mostly along a.", "The forces are those of its calculated antiferromagnetic order at 0 K.", "The remaining notes are on the crystal's structure and ground state.", "Without a U, the gap in r²SCAN of a compound with moments on an open d shell can be several times too narrow."]}, "run_times": {"this_property": ["r²SCAN single point, 487 runs (spin-polarised): from 68 s (72 atoms, 48 k-points) to 14 min (144 atoms, 24 k-points) on 16 vCPUs, summing to 49 h.", "PBEsol+U single point, 3 runs (72 atoms, spin-polarised): from 14 s (18 k-points) to 93 s (48 k-points) on 16 vCPUs, summing to 2.5 min.", "PBEsol+U search for the lowest filling of the orbitals (72 atoms, 6 k-points, spin-polarised, light settings): 8.3 min on 4 vCPUs (Intel Xeon).", "PBEsol+U relaxation (72 atoms, 18 k-points, spin-polarised, 6 steps): 93 s on 16 vCPUs (Intel Xeon).", "PBEsol+U single point with band energies, 2 runs (72 atoms, 48 k-points, spin-polarised): 33 s (bands at 6 k-points) and 1.7 min (bands at 59 k-points) on 16 vCPUs (AMD EPYC).", "PBEsol+U DFPT permittivity and Born charges with their ground state (72 atoms, 24 k-points, further k-points of its own for the field's response, spin-polarised): 15 min on 16 vCPUs (Intel Xeon).", "phonopy, phonon spectrum and thermal properties from given force constants (36 atoms): 11 s on 4 vCPUs (AMD EPYC).", "phonopy, phonon density of states from given force constants (36 atoms): 5 s on 4 vCPUs (AMD EPYC).", "phonopy, phonon dispersion from given force constants (36 atoms): 2 s on 4 vCPUs (AMD EPYC).", "Together these used 794 vCPU-hours."]}}